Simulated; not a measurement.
{"formula": "K2LaCeTe4", "space_group": "P2/m", "property": "effective masses", "method": {"name": "r²SCAN+rVV10 without spin–orbit coupling or phonons, as the bare bands' conductivity masses, averaged over each edge's carriers at 300 K", "program": "The DFT code and BoltzTraP2 26.3.1"}, "notes": ["A carrier's mass is the harmonic mean over directions.", "The distance to the next band is the least at one k-point, among the states within 0.1 eV of the edge.", "Spin–orbit coupling on its heavy atoms can change the masses markedly.", "The moments are held in their order, which a real crystal may have lost at 300 K. Another order, even of nearly the same energy, can halve or double a heavy mass.", "Values are capped at 50 mₑ. A heavier mass is only rough, and the interpolation's noise can make it far too light.", "The remaining notes are on the crystal's structure and ground state.", "r²SCAN leaves the 4f electron of trivalent Ce at the Fermi level, which can make an insulator a metal. A partly filled 4f shell has several states in r²SCAN, and a calculation can end in one that is up to 0.1 eV per atom above the lowest.", "r²SCAN+rVV10 can choose the wrong magnetic order, or give one to a crystal that really has none."], "caution": "Some of these results are doubtful; see the notes after them.", "structure": {"cell": {"a": 8.081, "b": 4.666, "c": 8.51, "beta": 108.45}, "sites": [["K", "1a", 0, 0, 0], ["K", "1e", 0.5, 0.5, 0], ["La", "1f", 0, 0.5, 0.5], ["Ce", "1g", 0.5, 0, 0.5], ["Te", "2m", 0.2421, 0, 0.7202], ["Te", "2n", 0.2624, 0.5, 0.281]], "relaxed_in": "r²SCAN+rVV10", "starting_structure": "a calculated one from the Alexandria database"}, "values": {"electron_mass_mₑ": 24, "electron_masses_by_direction_mₑ": {"along b": 12, "along a": 29, "normal to the ab plane": "over 50"}, "electron_density_of_states_mass_mₑ": 15, "effective_density_of_conduction_states_at_300_K_per_cm3": 1.5e+21, "distance_to_the_next_conduction_band_of_its_spin_eV": 0.0, "hole_mass_mₑ": "over 50", "hole_masses_by_direction_mₑ": {"at 13° from c": "over 50", "at 13° from the normal to the bc plane": "over 50", "along b": "over 50"}, "hole_density_of_states_mass_mₑ": 25, "effective_density_of_valence_states_at_300_K_per_cm3": 3.1e+21, "distance_to_the_next_valence_band_of_its_spin_eV": 0.8}, "ground_state": {"method": "r²SCAN+rVV10", "program": "dft", "energy_above_hull_meV_per_atom": 0, "magnetic_order": "antiferromagnetic"}, "notes_on_the_results": {"notes": ["Electrons: 12.4 mₑ along b, 29.1 along a and 130 normal to the ab plane, with a harmonic mean of 24.5. Their density-of-states mass, with all bands and valleys, is 15.3 mₑ. At the edge's own wavevector, the next band of its spin lies 0.04 eV higher. Among the states within 0.1 eV of the edge, that vertical distance falls to zero.", "Holes: 5000 mₑ at 13° from c, 13000 at 13° from the normal to the bc plane and 17000 along b, with a harmonic mean of 8800. Their density-of-states mass, with all bands and valleys, is 24.6 mₑ. At the edge's own wavevector, the next band of its spin lies 0.80 eV lower. Among the states within 0.1 eV of the edge, that vertical distance is no smaller.", "The gap of these bands, 1.05 eV, is well under HSE06's, 2.21, so their edges may be other states than the real ones, or have other shapes.", "The conduction band may be cerium's 4f, which r²SCAN misplaces.", "The magnetic cell is twice as large as the crystal's primitive cell. That folds the bands, so the next band can be the same one, brought from another wavevector.", "The remaining notes are on the crystal's structure and ground state.", "Beside the open 4f shell of trivalent Ce, the gap in r²SCAN+rVV10 usually opens at the 4f levels, and one of this size was typically a third of HSE06's in our tests."], "on_the_method": {"known_error": "We have no test on magnets or on bands as narrow as its electrons' and holes', whose masses depend strongly on the functional, and whose real carriers often hop as small polarons."}}, "run_times": {"this_property": ["r²SCAN+rVV10 single point with band energies, 5 runs (16 atoms, 64 k-points, spin-polarised): from 53 s (bands at 32 k-points) to 6.0 min (bands at 257 k-points) on 16 vCPUs, summing to 16 min.", "BoltzTraP2, band interpolation and Boltzmann transport (16 atoms, 14 bands, 453 irreducible k-points): 6 s on 4 vCPUs (AMD EPYC).", "Together these used 4.2 vCPU-hours."]}}